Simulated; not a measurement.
{"material": "amorphous Zn₀.₉Hf₀.₁O₁.₁ on 4H-SiC", "family": "amorphous insulators on GaN and silicon carbide", "design": {"channel": "4H-SiC", "host": "Zn", "guest": "Hf", "share": 0.1, "nitrogen": 0}, "what": "one periodic stack of amorphous Zn₀.₉Hf₀.₁O₁.₁ and 4H-SiC(0001), with two interfaces", "formula": "Hf6Zn54C120H24O78Si120", "method": "Quenched from the melt with the learned potential PET-MAD, and partly relaxed in r²SCAN with the channel's inner planes held. The barriers use this stack's line-up, HSE06 edges for the channel, and dielectric-dependent PBE0 edges for the vibrating glass. The channel is two mirrored halves, whose backs are capped with hydrogen and face each other across a gap.", "check_against_measurements": {"summary": "Barriers for holes were compared with 18 photoemission values from three groups, mostly of simple oxides on GaN. A change of insulator within one group's values was 0.63 eV off, against 1.03 eV for predicting no change, but among the metal oxides alone it was hardly better than predicting no change. Barriers for electrons failed the same check (1.6 eV off, no better than no change), and oxynitrides, the interface's own dipole and the other properties are unchecked.", "properties": {"barrier for holes": {"bar": "missed, with an error in a change of 0.63 eV, where 0.5 was allowed and predicting no change gives 1.03", "least_change_taken_as_resolved": "0.65 eV"}}, "failed": {"barrier for electrons": "an error in a change of 1.63 eV, against a bar of 0.50 and 1.60 for predicting no change"}}, "known_limit": "Against 12 measured cases on GaN and SiC, ten of this method's conduction edges were within about 0.8 eV, as often high as low. MgO's was about 3 eV too low, and that of an oxide of Al and Ti 1.5 eV too high. So a change in the barrier for electrons between insulators was no better than predicting none.", "caveats": ["By our own rule, a cell is partly crystallised if its cations' strongest Bragg peak is over half a perfect crystal's. Glassy ones have 0.15 to 0.4 of it, and some lie between.", "The hybrid's gaps of these glasses can miss those of real films by about 2 eV either way. Silica's is 9.9 eV against a measured 8.9 (Afanas'ev and Stesmans, 2000), and MgO's barriers on GaN are 2.3 eV for holes and 0.1 for electrons, against a measured 1.2 and 2.8 (Supardan and colleagues, 2019)."], "quench_ps": 14.4, "partly_crystallised": false, "strongest_bragg_peak_of_the_cations": 0.172, "barriers_ev": {"electrons": -1.507, "holes": 1.749}, "r2scan_gap_at_one_k_point_ev": 1.48, "largest_force_left_ev_angstrom": 0.081, "structure_from_learned_potential": {"lattice_angstrom": [[9.228, 5.328, 0.0], [-9.228, 5.328, 0.0], [0.0, 0.0, 47.901]], "sites_fractional": [["Si", 0.0034, 0.5062, 0.5713], ["Si", 0.1677, 0.836, 0.572], ["Si", 0.9991, 0.0025, 0.5727], ["Si", 0.1664, 0.3357, 0.5717], ["Si", 0.3357, 0.6738, 0.5717], ["Si", 0.3327, 0.1673, 0.5725], ["Si", 0.5007, 0.5032, 0.5722], ["Si", 0.6652, 0.8365, 0.5734], ["Si", 0.5061, 0.0069, 0.5719], ["Si", 0.6666, 0.3375, 0.5719], ["Si", 0.834, 0.6713, 0.5727], ["Si", 0.8363, 0.172, 0.5721], ["C", 0.1687, 0.6708, 0.5585], ["C", 0.3359, 0.0026, 0.5594], ["C", 0.1667, 0.1683, 0.5593], ["C", 0.3341, 0.5043, 0.5594], ["C", 0.5022, 0.8383, 0.559], ["C", 0.499, 0.3352, 0.5592], ["C", 0.6672, 0.6707, 0.5596], ["C", 0.8325, 0.0024, 0.5597], ["C", 0.67, 0.1722, 0.5589], ["C", 0.8344, 0.5042, 0.5593], ["C", 0.0012, 0.8367, 0.5593], ["C", 0.0011, 0.3374, 0.5587], ["Si", 0.167, 0.6674, 0.5193], ["Si", 0.3337, 0.0003, 0.5198], ["Si", 0.1666, 0.1667, 0.5197], ["Si", 0.3335, 0.5007, 0.5197], ["Si", 0.5005, 0.8341, 0.5196], ["Si", 0.4996, 0.3335, 0.5197], ["Si", 0.6668, 0.6675, 0.5199], ["Si", 0.8329, 0.0001, 0.5199], ["Si", 0.6672, 0.1675, 0.5195], ["Si", 0.8334, 0.5007, 0.5197], ["Si", 0.0001, 0.8339, 0.5198], ["Si", 1.0, 0.3338, 0.5194], ["C", 0.1667, 0.5, 0.5065], ["C", 0.3333, 0.8333, 0.5065], ["C", 0.1667, 1.0, 0.5065], ["C", 0.3333, 0.3333, 0.5065], ["C", 0.5, 0.6667, 0.5065], ["C", 0.5, 0.1667, 0.5065], ["C", 0.6667, 0.5, 0.5065], ["C", 0.8333, 0.8333, 0.5065], ["C", 0.6667, 1.0, 0.5065], ["C", 0.8333, 0.3333, 0.5065], ["C", 0.0, 0.6667, 0.5065], ["C", 0.0, 0.1667, 0.5065], ["Si", 0.1667, 0.5, 0.467], ["Si", 0.3333, 0.8333, 0.467], ["Si", 0.1667, 1.0, 0.467], ["Si", 0.3333, 0.3333, 0.467], ["Si", 0.5, 0.6667, 0.467], ["Si", 0.5, 0.1667, 0.467], ["Si", 0.6667, 0.5, 0.467], ["Si", 0.8333, 0.8333, 0.467], ["Si", 0.6667, 1.0, 0.467], ["Si", 0.8333, 0.3333, 0.467], ["Si", 0.0, 0.6667, 0.467], ["Si", 0.0, 0.1667, 0.467], ["C", 0.1667, 0.6667, 0.4538], ["C", 0.3333, 0.0, 0.4538], ["C", 0.1667, 0.1667, 0.4538], ["C", 0.3333, 0.5, 0.4538], ["C", 0.5, 0.8333, 0.4538], ["C", 0.5, 0.3333, 0.4538], ["C", 0.6667, 0.6667, 0.4538], ["C", 0.8333, 0.0, 0.4538], ["C", 0.6667, 0.1667, 0.4538], ["C", 0.8333, 0.5, 0.4538], ["C", 0.0, 0.8333, 0.4538], ["C", 0.0, 0.3333, 0.4538], ["Si", 0.1667, 0.6667, 0.4144], ["Si", 0.3333, 0.0, 0.4144], ["Si", 0.1667, 0.1667, 0.4144], ["Si", 0.3333, 0.5, 0.4144], ["Si", 0.5, 0.8333, 0.4144], ["Si", 0.5, 0.3333, 0.4144], ["Si", 0.6667, 0.6667, 0.4144], ["Si", 0.8333, 0.0, 0.4144], ["Si", 0.6667, 0.1667, 0.4144], ["Si", 0.8333, 0.5, 0.4144], ["Si", 0.0, 0.8333, 0.4144], ["Si", 0.0, 0.3333, 0.4144], ["C", 1.0, 0.5, 0.4014], ["C", 0.1667, 0.8333, 0.4014], ["C", 0.0, 0.0, 0.4014], ["C", 0.1667, 0.3333, 0.4014], ["C", 0.3333, 0.6667, 0.4014], ["C", 0.3333, 0.1667, 0.4014], ["C", 0.5, 0.5, 0.4014], ["C", 0.6667, 0.8333, 0.4014], ["C", 0.5, 1.0, 0.4014], ["C", 0.6667, 0.3333, 0.4014], ["C", 0.8333, 0.6667, 0.4014], ["C", 0.8333, 0.1667, 0.4014], ["Si", 1.0, 0.5, 0.3618], ["Si", 0.1667, 0.8333, 0.3618], ["Si", 0.0, 0.0, 0.3618], ["Si", 0.1667, 0.3333, 0.3618], ["Si", 0.3333, 0.6667, 0.3618], ["Si", 0.3333, 0.1667, 0.3618], ["Si", 0.5, 0.5, 0.3618], ["Si", 0.6667, 0.8333, 0.3618], ["Si", 0.5, 1.0, 0.3618], ["Si", 0.6667, 0.3333, 0.3618], ["Si", 0.8333, 0.6667, 0.3618], ["Si", 0.8333, 0.1667, 0.3618], ["C", 0.1667, 0.6667, 0.3487], ["C", 0.3333, 0.0, 0.3487], ["C", 0.1667, 0.1667, 0.3487], ["C", 0.3333, 0.5, 0.3487], ["C", 0.5, 0.8333, 0.3487], ["C", 0.5, 0.3333, 0.3487], ["C", 0.6667, 0.6667, 0.3487], ["C", 0.8333, 0.0, 0.3487], ["C", 0.6667, 0.1667, 0.3487], ["C", 0.8333, 0.5, 0.3487], ["C", 0.0, 0.8333, 0.3487], ["C", 0.0, 0.3333, 0.3487], ["H", 0.1667, 0.6667, 0.3263], ["H", 0.3333, 0.0, 0.3263], ["H", 0.1667, 0.1667, 0.3263], ["H", 0.3333, 0.5, 0.3263], ["H", 0.5, 0.8333, 0.3263], ["H", 0.5, 0.3333, 0.3263], ["H", 0.6667, 0.6667, 0.3263], ["H", 0.8333, 0.0, 0.3263], ["H", 0.6667, 0.1667, 0.3263], ["H", 0.8333, 0.5, 0.3263], ["H", 0.0, 0.8333, 0.3263], ["H", 0.0, 0.3333, 0.3263], ["Si", 0.9983, 0.4996, 0.002], ["Si", 0.1643, 0.8339, 0.0004], ["Si", 0.9988, 0.0017, 0.9985], ["Si", 0.1674, 0.3394, 0.9994], ["Si", 0.3339, 0.6737, 0.999], ["Si", 0.3296, 0.1666, 0.9991], ["Si", 0.5, 0.5025, 0.9997], ["Si", 0.6673, 0.8357, 0.9981], ["Si", 0.5036, 0.004, 0.0002], ["Si", 0.6648, 0.3354, 0.0002], ["Si", 0.8346, 0.6676, 0.9988], ["Si", 0.836, 0.1692, 0.0009], ["C", 0.1664, 0.6687, 0.0132], ["C", 0.333, 0.0009, 0.0125], ["C", 0.1653, 0.17, 0.0122], ["C", 0.3342, 0.5057, 0.0123], ["C", 0.5008, 0.8361, 0.0126], ["C", 0.4973, 0.3338, 0.0128], ["C", 0.668, 0.6682, 0.0121], ["C", 0.8335, 0.0015, 0.0127], ["C", 0.6685, 0.1699, 0.0132], ["C", 0.8318, 0.5013, 0.0133], ["C", 0.9994, 0.835, 0.0128], ["C", 0.0011, 0.3348, 0.014], ["Si", 0.1671, 0.6674, 0.0527], ["Si", 0.3331, 0.0001, 0.0523], ["Si", 0.1663, 0.1673, 0.052], ["Si", 0.3336, 0.5012, 0.0522], ["Si", 0.5003, 0.8336, 0.0522], ["Si", 0.4993, 0.3334, 0.0523], ["Si", 0.6672, 0.6671, 0.0519], ["Si", 0.8334, 0.9999, 0.0521], ["Si", 0.6669, 0.167, 0.0526], ["Si", 0.8327, 0.5005, 0.0526], ["Si", 0.9996, 0.8336, 0.0522], ["Si", 0.0003, 0.3331, 0.053], ["C", 0.1667, 0.5, 0.0656], ["C", 0.3333, 0.8333, 0.0656], ["C", 0.1667, 1.0, 0.0656], ["C", 0.3333, 0.3333, 0.0656], ["C", 0.5, 0.6667, 0.0656], ["C", 0.5, 0.1667, 0.0656], ["C", 0.6667, 0.5, 0.0656], ["C", 0.8333, 0.8333, 0.0656], ["C", 0.6667, 1.0, 0.0656], ["C", 0.8333, 0.3333, 0.0656], ["C", 0.0, 0.6667, 0.0656], ["C", 0.0, 0.1667, 0.0656], ["Si", 0.1667, 0.5, 0.1051], ["Si", 0.3333, 0.8333, 0.1051], ["Si", 0.1667, 1.0, 0.1051], ["Si", 0.3333, 0.3333, 0.1051], ["Si", 0.5, 0.6667, 0.1051], ["Si", 0.5, 0.1667, 0.1051], ["Si", 0.6667, 0.5, 0.1051], ["Si", 0.8333, 0.8333, 0.1051], ["Si", 0.6667, 1.0, 0.1051], ["Si", 0.8333, 0.3333, 0.1051], ["Si", 0.0, 0.6667, 0.1051], ["Si", 0.0, 0.1667, 0.1051], ["C", 0.1667, 0.6667, 0.1183], ["C", 0.3333, 0.0, 0.1183], ["C", 0.1667, 0.1667, 0.1183], ["C", 0.3333, 0.5, 0.1183], ["C", 0.5, 0.8333, 0.1183], ["C", 0.5, 0.3333, 0.1183], ["C", 0.6667, 0.6667, 0.1183], ["C", 0.8333, 0.0, 0.1183], ["C", 0.6667, 0.1667, 0.1183], ["C", 0.8333, 0.5, 0.1183], ["C", 0.0, 0.8333, 0.1183], ["C", 0.0, 0.3333, 0.1183], ["Si", 0.1667, 0.6667, 0.1577], ["Si", 0.3333, 0.0, 0.1577], ["Si", 0.1667, 0.1667, 0.1577], ["Si", 0.3333, 0.5, 0.1577], ["Si", 0.5, 0.8333, 0.1577], ["Si", 0.5, 0.3333, 0.1577], ["Si", 0.6667, 0.6667, 0.1577], ["Si", 0.8333, 0.0, 0.1577], ["Si", 0.6667, 0.1667, 0.1577], ["Si", 0.8333, 0.5, 0.1577], ["Si", 0.0, 0.8333, 0.1577], ["Si", 0.0, 0.3333, 0.1577], ["C", 1.0, 0.5, 0.1707], ["C", 0.1667, 0.8333, 0.1707], ["C", 0.0, 0.0, 0.1707], ["C", 0.1667, 0.3333, 0.1707], ["C", 0.3333, 0.6667, 0.1707], ["C", 0.3333, 0.1667, 0.1707], ["C", 0.5, 0.5, 0.1707], ["C", 0.6667, 0.8333, 0.1707], ["C", 0.5, 1.0, 0.1707], ["C", 0.6667, 0.3333, 0.1707], ["C", 0.8333, 0.6667, 0.1707], ["C", 0.8333, 0.1667, 0.1707], ["Si", 1.0, 0.5, 0.2103], ["Si", 0.1667, 0.8333, 0.2103], ["Si", 0.0, 0.0, 0.2103], ["Si", 0.1667, 0.3333, 0.2103], ["Si", 0.3333, 0.6667, 0.2103], ["Si", 0.3333, 0.1667, 0.2103], ["Si", 0.5, 0.5, 0.2103], ["Si", 0.6667, 0.8333, 0.2103], ["Si", 0.5, 1.0, 0.2103], ["Si", 0.6667, 0.3333, 0.2103], ["Si", 0.8333, 0.6667, 0.2103], ["Si", 0.8333, 0.1667, 0.2103], ["C", 0.1667, 0.6667, 0.2234], ["C", 0.3333, 0.0, 0.2234], ["C", 0.1667, 0.1667, 0.2234], ["C", 0.3333, 0.5, 0.2234], ["C", 0.5, 0.8333, 0.2234], ["C", 0.5, 0.3333, 0.2234], ["C", 0.6667, 0.6667, 0.2234], ["C", 0.8333, 0.0, 0.2234], ["C", 0.6667, 0.1667, 0.2234], ["C", 0.8333, 0.5, 0.2234], ["C", 0.0, 0.8333, 0.2234], ["C", 0.0, 0.3333, 0.2234], ["H", 0.1667, 0.6667, 0.2458], ["H", 0.3333, 0.0, 0.2458], ["H", 0.1667, 0.1667, 0.2458], ["H", 0.3333, 0.5, 0.2458], ["H", 0.5, 0.8333, 0.2458], ["H", 0.5, 0.3333, 0.2458], ["H", 0.6667, 0.6667, 0.2458], ["H", 0.8333, 0.0, 0.2458], ["H", 0.6667, 0.1667, 0.2458], ["H", 0.8333, 0.5, 0.2458], ["H", 0.0, 0.8333, 0.2458], ["H", 0.0, 0.3333, 0.2458], ["O", 0.5272, 0.6598, 0.8562], ["Zn", 0.536, 0.1256, 0.6866], ["O", 0.0024, 0.3632, 0.6571], ["Zn", 0.3407, 0.2608, 0.6828], ["O", 0.4926, 0.3309, 0.654], ["Zn", 0.2162, 0.5742, 0.8885], ["O", 0.7053, 0.2423, 0.7137], ["Zn", 0.3993, 0.7133, 0.8343], ["O", 0.208, 0.1401, 0.8756], ["Zn", 0.9406, 0.0366, 0.903], ["O", 0.912, 0.1162, 0.7244], ["Hf", 0.8608, 0.2621, 0.7453], ["Zn", 0.3241, 0.4146, 0.8329], ["O", 0.1384, 0.0887, 0.7521], ["Zn", 0.503, 0.6605, 0.6321], ["Zn", 0.6733, 0.8707, 0.8597], ["Hf", 0.9917, 0.3414, 0.9401], ["O", 0.8546, 0.8317, 0.7128], ["O", 0.1623, 0.8287, 0.9652], ["Zn", 0.1598, 0.5181, 0.7836], ["O", 0.7984, 0.2863, 0.9178], ["O", 0.3224, 0.1607, 0.9649], ["Zn", 0.4329, 0.2632, 0.7909], ["O", 0.8333, 0.6764, 0.6068], ["Zn", 0.1576, 0.0257, 0.6318], ["Zn", 0.6768, 0.4089, 0.7387], ["O", 0.2909, 0.6272, 0.7528], ["Zn", 0.1529, 0.9939, 0.9427], ["Zn", 0.1746, 0.7928, 0.834], ["O", 0.6345, 0.7389, 0.7873], ["O", 0.9738, 0.8842, 0.9133], ["O", 0.9052, 0.0009, 0.7883], ["Zn", 0.6869, 0.0374, 0.6331], ["O", 0.6957, 0.2064, 0.6576], ["O", 0.6741, 0.6765, 0.6536], ["Zn", 0.6977, 0.9425, 0.7932], ["O", 0.6688, 0.8362, 0.9648], ["O", 0.842, 0.1818, 0.6066], ["O", 0.3172, 0.9833, 0.9183], ["O", 0.4669, 0.3267, 0.9083], ["Zn", 0.3519, 0.5311, 0.9467], ["O", 0.0012, 0.4207, 0.7135], ["Zn", 0.9939, 0.6927, 0.6321], ["O", 0.2705, 0.3587, 0.7067], ["O", 0.1344, 0.7461, 0.7066], ["O", 0.9947, 0.4939, 0.968], ["O", 0.1695, 0.8338, 0.6063], ["Zn", 0.9609, 0.717, 0.7234], ["Zn", 0.1982, 0.3049, 0.8874], ["Hf", 0.8493, 0.3875, 0.684], ["Zn", 0.3421, 0.1568, 0.7389], ["Zn", 0.548, 0.0998, 0.7783], ["Zn", 0.7699, 0.1946, 0.8802], ["O", 0.5855, 0.1902, 0.8712], ["Hf", 0.5351, 0.5284, 0.8889], ["O", 0.1109, 0.9058, 0.8147], ["Zn", 0.8682, 0.997, 0.6921], ["O", 0.7095, 0.0944, 0.769], ["Zn", 0.7986, 0.8028, 0.9433], ["O", 0.8314, 0.4182, 0.7624], ["O", 0.3588, 0.048, 0.7724], ["Zn", 0.0936, 0.1803, 0.786], ["O", 0.7896, 0.5313, 0.707], ["O", 0.5007, 0.5037, 0.6064], ["O", 0.4935, 0.3417, 0.7543], ["O", 0.7437, 0.5326, 0.879], ["Zn", 0.8283, 0.8446, 0.6317], ["Zn", 0.2178, 0.0864, 0.8368], ["O", 0.675, 0.6982, 0.9095], ["O", 0.355, 0.1033, 0.7016], ["O", 0.845, 0.1859, 0.9663], ["Zn", 0.1227, 0.245, 0.7314], ["O", 0.3293, 0.1617, 0.6069], ["O", 0.0119, 0.5157, 0.6058], ["O", 0.3422, 0.5096, 0.9062], ["Zn", 0.8481, 0.7517, 0.8845], ["O", 0.0671, 0.5969, 0.8077], ["Zn", 0.1741, 0.3979, 0.6784], ["O", 0.7479, 0.5436, 0.8149], ["Zn", 0.6485, 0.6525, 0.8223], ["O", 0.5717, 0.9159, 0.8274], ["Zn", 0.6677, 0.173, 0.9474], ["O", 0.8308, 0.0086, 0.6543], ["Zn", 0.1691, 0.5064, 0.6263], ["Zn", 0.3466, 0.8648, 0.9462], ["Zn", 0.7426, 0.6639, 0.6884], ["Hf", 0.3827, 0.1266, 0.8883], ["Zn", 0.4526, 0.6519, 0.7716], ["Zn", 0.8393, 0.3529, 0.6257], ["Zn", 0.336, 0.3493, 0.6304], ["O", 0.8457, 0.6673, 0.9643], ["Zn", 0.8683, 0.4723, 0.8956], ["Zn", 0.0043, 0.6527, 0.9466], ["O", 0.3318, 0.6849, 0.9642], ["O", 0.0418, 0.2364, 0.913], ["Zn", 0.0548, 0.4807, 0.8401], ["O", 0.8153, 0.8094, 0.8475], ["O", 0.5191, 0.0166, 0.6065], ["O", 0.055, 0.5455, 0.9148], ["O", 0.3351, 0.559, 0.8066], ["Zn", 0.0018, 0.1819, 0.6352], ["O", 0.9927, 0.0025, 0.6069], ["O", 0.8498, 0.5139, 0.6518], ["Zn", 0.2179, 0.9092, 0.682], ["O", 0.3225, 0.526, 0.6509], ["Zn", 0.499, 0.1758, 0.6319], ["O", 0.5131, 0.0112, 0.9657], ["O", 0.162, 0.3356, 0.6058], ["O", 0.2341, 0.6891, 0.8566], ["O", 0.655, 0.3302, 0.966], ["Zn", 0.9242, 0.8834, 0.8154], ["Zn", 0.514, 0.0518, 0.8377], ["O", 0.6567, 0.8381, 0.608], ["O", 0.9977, 0.9948, 0.9646], ["Zn", 0.663, 0.4987, 0.6349], ["Zn", 0.3439, 0.8543, 0.6257], ["O", 0.7878, 0.0308, 0.8817], ["O", 0.3386, 0.6865, 0.6063], ["O", 0.4885, 0.3952, 0.8516], ["O", 0.9697, 0.7643, 0.763], ["O", 0.26, 0.2379, 0.8098], ["O", 0.3256, 0.995, 0.8523], ["O", 0.8616, 0.3806, 0.8567], ["O", 0.0539, 0.8612, 0.6559], ["O", 0.5723, 0.2254, 0.813], ["Zn", 0.9163, 0.9329, 0.7494], ["Hf", 0.6737, 0.387, 0.8431], ["Zn", 0.4895, 0.3276, 0.9479], ["Zn", 0.9004, 0.5862, 0.787], ["O", 0.0527, 0.3196, 0.7672], ["Zn", 0.1569, 0.9181, 0.7738], ["O", 0.1751, 0.1956, 0.6541], ["O", 0.1639, 0.3606, 0.9651], ["O", 0.49, 0.4939, 0.9653], ["Zn", 0.1714, 0.6114, 0.7237], ["O", 0.6646, 0.3383, 0.6062], ["O", 0.3947, 0.9761, 0.6574], ["O", 0.1714, 0.408, 0.8572]]}, "structure_after_r2scan": {"lattice_angstrom": [[9.228, 5.328, 0.0], [-9.228, 5.328, 0.0], [0.0, 0.0, 47.901]], "sites_fractional": [["Si", 0.0034, 0.5034, 0.5716], ["Si", 0.1683, 0.8333, 0.572], ["Si", 0.9988, 0.9984, 0.5725], ["Si", 0.1656, 0.3314, 0.5718], ["Si", 0.3345, 0.6684, 0.572], ["Si", 0.3321, 0.1638, 0.5724], ["Si", 0.4999, 0.499, 0.5724], ["Si", 0.6634, 0.8328, 0.5733], ["Si", 0.5033, 0.0035, 0.5721], ["Si", 0.6674, 0.3353, 0.5714], ["Si", 0.8342, 0.6681, 0.5727], ["Si", 0.8351, 0.1674, 0.5719], ["C", 0.1686, 0.6678, 0.5587], ["C", 0.335, 1.0, 0.5591], ["C", 0.166, 0.165, 0.5593], ["C", 0.3335, 0.5003, 0.5595], ["C", 0.5004, 0.8351, 0.5593], ["C", 0.499, 0.3323, 0.5592], ["C", 0.6666, 0.6674, 0.5599], ["C", 0.8319, 0.9987, 0.5597], ["C", 0.6689, 0.1686, 0.559], ["C", 0.835, 0.502, 0.5593], ["C", 0.001, 0.8335, 0.5593], ["C", 0.0005, 0.3345, 0.559], ["Si", 0.167, 0.6668, 0.5194], ["Si", 0.3336, 0.9999, 0.5196], ["Si", 0.1665, 0.1661, 0.5197], ["Si", 0.3333, 0.5001, 0.5198], ["Si", 0.5001, 0.8336, 0.5197], ["Si", 0.4995, 0.3329, 0.5197], ["Si", 0.6667, 0.667, 0.52], ["Si", 0.8328, 0.9994, 0.5199], ["Si", 0.6669, 0.1668, 0.5195], ["Si", 0.8337, 0.5005, 0.5196], ["Si", 0.0001, 0.8333, 0.5198], ["Si", 0.9999, 0.3335, 0.5195], ["C", 0.1667, 0.5, 0.5065], ["C", 0.3333, 0.8333, 0.5065], ["C", 0.1667, 1.0, 0.5065], ["C", 0.3333, 0.3333, 0.5065], ["C", 0.5, 0.6667, 0.5065], ["C", 0.5, 0.1667, 0.5065], ["C", 0.6667, 0.5, 0.5065], ["C", 0.8333, 0.8333, 0.5065], ["C", 0.6667, 1.0, 0.5065], ["C", 0.8333, 0.3333, 0.5065], ["C", 0.0, 0.6667, 0.5065], ["C", 0.0, 0.1667, 0.5065], ["Si", 0.1667, 0.5, 0.467], ["Si", 0.3333, 0.8333, 0.467], ["Si", 0.1667, 1.0, 0.467], ["Si", 0.3333, 0.3333, 0.467], ["Si", 0.5, 0.6667, 0.467], ["Si", 0.5, 0.1667, 0.467], ["Si", 0.6667, 0.5, 0.467], ["Si", 0.8333, 0.8333, 0.467], ["Si", 0.6667, 1.0, 0.467], ["Si", 0.8333, 0.3333, 0.467], ["Si", 0.0, 0.6667, 0.467], ["Si", 0.0, 0.1667, 0.467], ["C", 0.1667, 0.6667, 0.4538], ["C", 0.3333, 0.0, 0.4538], ["C", 0.1667, 0.1667, 0.4538], ["C", 0.3333, 0.5, 0.4538], ["C", 0.5, 0.8333, 0.4538], ["C", 0.5, 0.3333, 0.4538], ["C", 0.6667, 0.6667, 0.4538], ["C", 0.8333, 0.0, 0.4538], ["C", 0.6667, 0.1667, 0.4538], ["C", 0.8333, 0.5, 0.4538], ["C", 0.0, 0.8333, 0.4538], ["C", 0.0, 0.3333, 0.4538], ["Si", 0.1667, 0.6667, 0.4144], ["Si", 0.3333, 0.0, 0.4144], ["Si", 0.1667, 0.1667, 0.4144], ["Si", 0.3333, 0.5, 0.4144], ["Si", 0.5, 0.8333, 0.4144], ["Si", 0.5, 0.3333, 0.4144], ["Si", 0.6667, 0.6667, 0.4144], ["Si", 0.8333, 0.0, 0.4144], ["Si", 0.6667, 0.1667, 0.4144], ["Si", 0.8333, 0.5, 0.4144], ["Si", 0.0, 0.8333, 0.4144], ["Si", 0.0, 0.3333, 0.4144], ["C", 1.0, 0.5, 0.4014], ["C", 0.1667, 0.8333, 0.4014], ["C", 0.0, 0.0, 0.4014], ["C", 0.1667, 0.3333, 0.4014], ["C", 0.3333, 0.6667, 0.4014], ["C", 0.3333, 0.1667, 0.4014], ["C", 0.5, 0.5, 0.4014], ["C", 0.6667, 0.8333, 0.4014], ["C", 0.5, 1.0, 0.4014], ["C", 0.6667, 0.3333, 0.4014], ["C", 0.8333, 0.6667, 0.4014], ["C", 0.8333, 0.1667, 0.4014], ["Si", 1.0, 0.5, 0.3618], ["Si", 0.1667, 0.8333, 0.3618], ["Si", 0.0, 0.0, 0.3618], ["Si", 0.1667, 0.3333, 0.3618], ["Si", 0.3333, 0.6667, 0.3618], ["Si", 0.3333, 0.1667, 0.3618], ["Si", 0.5, 0.5, 0.3618], ["Si", 0.6667, 0.8333, 0.3618], ["Si", 0.5, 1.0, 0.3618], ["Si", 0.6667, 0.3333, 0.3618], ["Si", 0.8333, 0.6667, 0.3618], ["Si", 0.8333, 0.1667, 0.3618], ["C", 0.1667, 0.6667, 0.3487], ["C", 0.3333, 0.0, 0.3487], ["C", 0.1667, 0.1667, 0.3487], ["C", 0.3333, 0.5, 0.3487], ["C", 0.5, 0.8333, 0.3487], ["C", 0.5, 0.3333, 0.3487], ["C", 0.6667, 0.6667, 0.3487], ["C", 0.8333, 0.0, 0.3487], ["C", 0.6667, 0.1667, 0.3487], ["C", 0.8333, 0.5, 0.3487], ["C", 0.0, 0.8333, 0.3487], ["C", 0.0, 0.3333, 0.3487], ["H", 0.1667, 0.6667, 0.3263], ["H", 0.3333, 0.0, 0.3263], ["H", 0.1667, 0.1667, 0.3263], ["H", 0.3333, 0.5, 0.3263], ["H", 0.5, 0.8333, 0.3263], ["H", 0.5, 0.3333, 0.3263], ["H", 0.6667, 0.6667, 0.3263], ["H", 0.8333, 0.0, 0.3263], ["H", 0.6667, 0.1667, 0.3263], ["H", 0.8333, 0.5, 0.3263], ["H", 0.0, 0.8333, 0.3263], ["H", 0.0, 0.3333, 0.3263], ["Si", 0.9972, 0.4959, 0.0019], ["Si", 0.163, 0.8302, 0.0008], ["Si", 0.9978, 0.9984, 0.9985], ["Si", 0.166, 0.3355, 0.9998], ["Si", 0.3331, 0.6699, 0.9993], ["Si", 0.3286, 0.1635, 0.9992], ["Si", 0.4995, 0.4991, 0.9997], ["Si", 0.6665, 0.8326, 0.9981], ["Si", 0.5018, 0.0007, 0.0004], ["Si", 0.664, 0.3326, 0.0001], ["Si", 0.8337, 0.6644, 0.9993], ["Si", 0.8345, 0.1659, 0.0012], ["C", 0.1653, 0.6652, 0.0132], ["C", 0.3319, 0.9981, 0.0125], ["C", 0.1645, 0.1669, 0.0122], ["C", 0.3336, 0.5024, 0.0123], ["C", 0.5001, 0.8333, 0.0126], ["C", 0.4968, 0.3311, 0.0128], ["C", 0.6669, 0.6654, 0.0121], ["C", 0.8326, 0.9985, 0.0126], ["C", 0.6672, 0.1672, 0.0132], ["C", 0.8313, 0.4983, 0.0133], ["C", 0.9986, 0.8324, 0.0129], ["C", 0.0001, 0.3319, 0.0141], ["Si", 0.1667, 0.6666, 0.0527], ["Si", 0.3329, 0.9996, 0.0523], ["Si", 0.166, 0.1667, 0.052], ["Si", 0.3335, 0.5007, 0.0522], ["Si", 0.5002, 0.8331, 0.0522], ["Si", 0.4992, 0.3329, 0.0523], ["Si", 0.6669, 0.6666, 0.0519], ["Si", 0.8332, 0.9994, 0.0521], ["Si", 0.6667, 0.1666, 0.0526], ["Si", 0.8325, 0.4998, 0.0526], ["Si", 0.9995, 0.8332, 0.0523], ["Si", 0.0002, 0.3327, 0.053], ["C", 0.1667, 0.5, 0.0656], ["C", 0.3333, 0.8333, 0.0656], ["C", 0.1667, 1.0, 0.0656], ["C", 0.3333, 0.3333, 0.0656], ["C", 0.5, 0.6667, 0.0656], ["C", 0.5, 0.1667, 0.0656], ["C", 0.6667, 0.5, 0.0656], ["C", 0.8333, 0.8333, 0.0656], ["C", 0.6667, 1.0, 0.0656], ["C", 0.8333, 0.3333, 0.0656], ["C", 0.0, 0.6667, 0.0656], ["C", 0.0, 0.1667, 0.0656], ["Si", 0.1667, 0.5, 0.1051], ["Si", 0.3333, 0.8333, 0.1051], ["Si", 0.1667, 1.0, 0.1051], ["Si", 0.3333, 0.3333, 0.1051], ["Si", 0.5, 0.6667, 0.1051], ["Si", 0.5, 0.1667, 0.1051], ["Si", 0.6667, 0.5, 0.1051], ["Si", 0.8333, 0.8333, 0.1051], ["Si", 0.6667, 1.0, 0.1051], ["Si", 0.8333, 0.3333, 0.1051], ["Si", 0.0, 0.6667, 0.1051], ["Si", 0.0, 0.1667, 0.1051], ["C", 0.1667, 0.6667, 0.1183], ["C", 0.3333, 0.0, 0.1183], ["C", 0.1667, 0.1667, 0.1183], ["C", 0.3333, 0.5, 0.1183], ["C", 0.5, 0.8333, 0.1183], ["C", 0.5, 0.3333, 0.1183], ["C", 0.6667, 0.6667, 0.1183], ["C", 0.8333, 0.0, 0.1183], ["C", 0.6667, 0.1667, 0.1183], ["C", 0.8333, 0.5, 0.1183], ["C", 0.0, 0.8333, 0.1183], ["C", 0.0, 0.3333, 0.1183], ["Si", 0.1667, 0.6667, 0.1577], ["Si", 0.3333, 0.0, 0.1577], ["Si", 0.1667, 0.1667, 0.1577], ["Si", 0.3333, 0.5, 0.1577], ["Si", 0.5, 0.8333, 0.1577], ["Si", 0.5, 0.3333, 0.1577], ["Si", 0.6667, 0.6667, 0.1577], ["Si", 0.8333, 0.0, 0.1577], ["Si", 0.6667, 0.1667, 0.1577], ["Si", 0.8333, 0.5, 0.1577], ["Si", 0.0, 0.8333, 0.1577], ["Si", 0.0, 0.3333, 0.1577], ["C", 1.0, 0.5, 0.1707], ["C", 0.1667, 0.8333, 0.1707], ["C", 0.0, 0.0, 0.1707], ["C", 0.1667, 0.3333, 0.1707], ["C", 0.3333, 0.6667, 0.1707], ["C", 0.3333, 0.1667, 0.1707], ["C", 0.5, 0.5, 0.1707], ["C", 0.6667, 0.8333, 0.1707], ["C", 0.5, 1.0, 0.1707], ["C", 0.6667, 0.3333, 0.1707], ["C", 0.8333, 0.6667, 0.1707], ["C", 0.8333, 0.1667, 0.1707], ["Si", 1.0, 0.5, 0.2103], ["Si", 0.1667, 0.8333, 0.2103], ["Si", 0.0, 0.0, 0.2103], ["Si", 0.1667, 0.3333, 0.2103], ["Si", 0.3333, 0.6667, 0.2103], ["Si", 0.3333, 0.1667, 0.2103], ["Si", 0.5, 0.5, 0.2103], ["Si", 0.6667, 0.8333, 0.2103], ["Si", 0.5, 1.0, 0.2103], ["Si", 0.6667, 0.3333, 0.2103], ["Si", 0.8333, 0.6667, 0.2103], ["Si", 0.8333, 0.1667, 0.2103], ["C", 0.1667, 0.6667, 0.2234], ["C", 0.3333, 0.0, 0.2234], ["C", 0.1667, 0.1667, 0.2234], ["C", 0.3333, 0.5, 0.2234], ["C", 0.5, 0.8333, 0.2234], ["C", 0.5, 0.3333, 0.2234], ["C", 0.6667, 0.6667, 0.2234], ["C", 0.8333, 0.0, 0.2234], ["C", 0.6667, 0.1667, 0.2234], ["C", 0.8333, 0.5, 0.2234], ["C", 0.0, 0.8333, 0.2234], ["C", 0.0, 0.3333, 0.2234], ["H", 0.1667, 0.6667, 0.2458], ["H", 0.3333, 0.0, 0.2458], ["H", 0.1667, 0.1667, 0.2458], ["H", 0.3333, 0.5, 0.2458], ["H", 0.5, 0.8333, 0.2458], ["H", 0.5, 0.3333, 0.2458], ["H", 0.6667, 0.6667, 0.2458], ["H", 0.8333, 0.0, 0.2458], ["H", 0.6667, 0.1667, 0.2458], ["H", 0.8333, 0.5, 0.2458], ["H", 0.0, 0.8333, 0.2458], ["H", 0.0, 0.3333, 0.2458], ["O", 0.5142, 0.6442, 0.8584], ["Zn", 0.5311, 0.0757, 0.6853], ["O", 0.998, 0.3441, 0.6566], ["Zn", 0.3355, 0.2249, 0.6824], ["O", 0.4881, 0.3131, 0.6536], ["Zn", 0.208, 0.5484, 0.8883], ["O", 0.6975, 0.1963, 0.7117], ["Zn", 0.3884, 0.68, 0.8329], ["O", 0.2035, 0.1209, 0.8755], ["Zn", 0.9293, 0.0147, 0.9039], ["O", 0.9077, 0.0715, 0.7235], ["Hf", 0.8478, 0.2114, 0.7434], ["Zn", 0.3045, 0.3695, 0.833], ["O", 0.1318, 0.0438, 0.7524], ["Zn", 0.4955, 0.6445, 0.6333], ["Zn", 0.6741, 0.8539, 0.8566], ["Hf", 0.9889, 0.3306, 0.9404], ["O", 0.8533, 0.793, 0.7117], ["O", 0.1593, 0.8214, 0.9655], ["Zn", 0.1516, 0.4648, 0.7821], ["O", 0.7927, 0.2688, 0.9175], ["O", 0.3211, 0.1564, 0.9649], ["Zn", 0.406, 0.2104, 0.7913], ["O", 0.8347, 0.67, 0.6071], ["Zn", 0.1542, 0.0042, 0.6314], ["Zn", 0.6604, 0.3602, 0.7379], ["O", 0.284, 0.5665, 0.751], ["Zn", 0.1515, 0.9861, 0.944], ["Zn", 0.1676, 0.77, 0.8371], ["O", 0.6203, 0.6904, 0.7894], ["O", 0.9627, 0.8607, 0.9131], ["O", 0.8881, 0.9386, 0.7871], ["Zn", 0.6829, 0.0192, 0.6325], ["O", 0.6867, 0.1857, 0.6554], ["O", 0.6709, 0.6604, 0.6538], ["Zn", 0.6877, 0.898, 0.7923], ["O", 0.6671, 0.8309, 0.9647], ["O", 0.8389, 0.1709, 0.6065], ["O", 0.3102, 0.9672, 0.9187], ["O", 0.4577, 0.307, 0.9073], ["Zn", 0.3487, 0.522, 0.9473], ["O", 0.9873, 0.3794, 0.7136], ["Zn", 0.9922, 0.6753, 0.632], ["O", 0.2605, 0.3187, 0.7064], ["O", 0.1293, 0.7097, 0.7097], ["O", 0.9926, 0.4862, 0.9677], ["O", 0.1724, 0.8316, 0.6064], ["Zn", 0.9511, 0.6775, 0.7246], ["Zn", 0.1923, 0.2822, 0.89], ["Hf", 0.8408, 0.3563, 0.6833], ["Zn", 0.3316, 0.1003, 0.7384], ["Zn", 0.5518, 0.0792, 0.7793], ["Zn", 0.761, 0.1707, 0.8808], ["O", 0.5775, 0.1702, 0.8703], ["Hf", 0.5289, 0.5121, 0.8887], ["O", 0.0882, 0.8596, 0.8163], ["Zn", 0.8699, 0.9578, 0.69], ["O", 0.6949, 0.0447, 0.7672], ["Zn", 0.7887, 0.7856, 0.9433], ["O", 0.8077, 0.3578, 0.7622], ["O", 0.3508, 0.0015, 0.774], ["Zn", 0.0697, 0.1206, 0.7867], ["O", 0.7782, 0.4917, 0.708], ["O", 0.4991, 0.4947, 0.6067], ["O", 0.4794, 0.2855, 0.7547], ["O", 0.7358, 0.5096, 0.8785], ["Zn", 0.8173, 0.8274, 0.6298], ["Zn", 0.1799, 0.0372, 0.8385], ["O", 0.6681, 0.674, 0.91], ["O", 0.3521, 0.0672, 0.7002], ["O", 0.8421, 0.18, 0.9666], ["Zn", 0.1216, 0.2073, 0.7323], ["O", 0.3294, 0.1552, 0.6069], ["O", 0.0117, 0.5112, 0.6064], ["O", 0.3351, 0.4889, 0.9069], ["Zn", 0.8388, 0.7343, 0.8831], ["O", 0.0586, 0.5416, 0.8052], ["Zn", 0.1681, 0.3604, 0.6773], ["O", 0.7639, 0.5321, 0.8152], ["Zn", 0.6177, 0.604, 0.8257], ["O", 0.5576, 0.8865, 0.8258], ["Zn", 0.6646, 0.1661, 0.948], ["O", 0.8298, 0.9895, 0.6537], ["Zn", 0.1671, 0.4934, 0.6268], ["Zn", 0.3437, 0.8538, 0.947], ["Zn", 0.7422, 0.625, 0.6866], ["Hf", 0.376, 0.1049, 0.8882], ["Zn", 0.4438, 0.6031, 0.7715], ["Zn", 0.8416, 0.3425, 0.6251], ["Zn", 0.3325, 0.332, 0.6301], ["O", 0.843, 0.6602, 0.9648], ["Zn", 0.8616, 0.4519, 0.8954], ["Zn", 0.0001, 0.6448, 0.9471], ["O", 0.3303, 0.6775, 0.9643], ["O", 0.0329, 0.2131, 0.9146], ["Zn", 0.0486, 0.4458, 0.8394], ["O", 0.8029, 0.779, 0.8454], ["O", 0.5116, 0.0117, 0.607], ["O", 0.0498, 0.5275, 0.9143], ["O", 0.3266, 0.5187, 0.8068], ["Zn", 0.9979, 0.1624, 0.6334], ["O", 0.9924, 0.993, 0.6069], ["O", 0.844, 0.4959, 0.653], ["Zn", 0.2201, 0.8643, 0.683], ["O", 0.3163, 0.5046, 0.6517], ["Zn", 0.5117, 0.1782, 0.6295], ["O", 0.509, 0.0056, 0.9659], ["O", 0.1601, 0.3258, 0.6059], ["O", 0.2229, 0.6558, 0.8555], ["O", 0.6542, 0.3262, 0.9658], ["Zn", 0.8812, 0.7733, 0.8079], ["Zn", 0.5047, 0.0259, 0.8375], ["O", 0.6523, 0.8311, 0.6081], ["O", 0.9964, 0.9895, 0.9646], ["Zn", 0.6598, 0.4871, 0.6337], ["Zn", 0.3417, 0.8421, 0.626], ["O", 0.7779, 0.0062, 0.8814], ["O", 0.336, 0.6734, 0.6067], ["O", 0.4957, 0.393, 0.8482], ["O", 0.9597, 0.7163, 0.765], ["O", 0.2383, 0.1917, 0.8107], ["O", 0.3159, 0.9692, 0.8528], ["O", 0.8563, 0.3561, 0.8567], ["O", 0.0681, 0.8411, 0.6568], ["O", 0.5673, 0.2015, 0.8128], ["Zn", 0.9094, 0.901, 0.7471], ["Hf", 0.6761, 0.3673, 0.8422], ["Zn", 0.4876, 0.3211, 0.9475], ["Zn", 0.8935, 0.5275, 0.7854], ["O", 0.0383, 0.2653, 0.7666], ["Zn", 0.1477, 0.8734, 0.7754], ["O", 0.1697, 0.1744, 0.6537], ["O", 0.1614, 0.3542, 0.9652], ["O", 0.4895, 0.4879, 0.9653], ["Zn", 0.1649, 0.5668, 0.7231], ["O", 0.6702, 0.338, 0.6058], ["O", 0.4019, 0.9047, 0.6627], ["O", 0.1626, 0.3758, 0.858]]}, "definitions": "The barrier for holes is the channel's valence edge less the insulator's, and that for electrons is the insulator's conduction edge less the channel's. By our own rule, the glass's valence edge passes over one filled level for every 20 anions, which in oxides usually puts it 0.2 to 0.7 eV under the highest, and with nitrogen can put it further. Its conduction edge passes over up to as many empty levels that are spread over fewer than ten atoms.", "run_times": ["r²SCAN and HSE06 on the channel's crystal (8 atoms): 8 s on 16 vCPUs (Intel Xeon).", "melt, quench and vibrations of the glass with PET-MAD, 6 runs (134 atoms): 1,139 to 3,505 s each on 4 vCPUs (AMD EPYC, Intel Xeon).", "r²SCAN relaxation of the glass in the DFT code, 6 runs (134 atoms): 157 to 312 s each on 16 vCPUs (AMD EPYC, Intel Xeon).", "levels of the glass in the DFT code, once with HSE06 and twice with dielectric-dependent PBE0, 6 runs (134 atoms): 590 to 1,061 s each on 16 vCPUs (AMD EPYC, Intel Xeon).", "melt and quench of the insulator on the channel with PET-MAD, 10 runs (306 atoms): 820 to 2,465 s each on 16 vCPUs (AMD EPYC, Intel Xeon).", "r²SCAN relaxation of the stack in the DFT code, 10 runs (402 atoms): 261 to 783 s each on 16 vCPUs (AMD EPYC, Intel Xeon)."]}